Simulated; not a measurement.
{"material": "ZrNBr on BiI₃", "family": "stacked monolayers of unlike semiconductors", "design": {"first": "BiI3", "second": "ZrNBr"}, "what": "The band offsets of one monolayer on another. The barrier for an electron is the second sheet's conduction edge less the first's, and for a hole the first's valence edge less the second's. Where a sheet's two faces are of different elements, the one named last faces the other sheet. A polar sheet's free structure may be given either way up. No sheet's stability was tested. Structures are Cartesian, in Å.", "method": "Each free sheet is relaxed in r²SCAN+rVV10 within its structure type, after a rough relaxation in PBEsol. Its band edges against the vacuum are HSE06's, with r²SCAN's shift by spin–orbit coupling. A slightly strained common cell, relaxed in r²SCAN+rVV10, adds the dipole that joining makes. It stands for a twisted or incommensurate stack, on which the spacing and binding depend. The sheets' mixing of states and screening of each other are left out, as are excitons, and an alloy is one ordered cell. All is in VASP, without spin polarisation.", "check_against_measurements": {"summary": "No barrier for electrons was scored against a measurement in this family. Five between dichalcogenides of Mo, W or Pt were missed by 0.07 eV on average (Baranowski 2017, Li 2021, Catanzaro 2023, Zhao 2024, Zhang 2025). The one that was found for another sheet, from MoS₂ into BN, is converted from two measurements for holes that disagree (Xing 2020, Huberich 2026), and the calculation is 1.3 eV under their mean. The barrier for holes failed its check, mostly through doubtful measurements that it missed by up to 2.8 eV, as from WSe₂ into SnS₂ (Zribi 2019). It was 0.4 to 0.5 eV too small into BN from three dichalcogenides (Ulstrup 2019, Sushko 2020, Magorrian 2022), and 0.4 too large from MoSe₂ into PbI₂ (Xiao 2020). From WS₂ into GaS it is 0.97 eV, against 0.58 for stoichiometric GaS and 0.92 for a sulphur-poor film (Lu 2021). The least change below is a guess from those misses. No binding energy was checked.", "properties": {"barrier for electrons": {"bar": "unchecked", "least_change_taken_as_resolved": "0.6 eV"}}, "failed": {"barrier for holes": "an error in a change of 1.12 eV, against a bar of 0.35 and 1.07 for predicting no change, mostly through three doubtful measurements among nine"}}, "caution": "Some of these results are doubtful; see the notes after them.", "first": {"name": "BiI3", "formula": "BiI3", "structure_type": "a honeycomb of octahedra, like BiI₃", "edges_against_the_facing_vacuum_eV": {"r2SCAN": {"valence": -6.757, "conduction": -3.831}, "HSE06": {"valence": -7.041, "conduction": -3.775}, "HSE06_with_spin_orbit_shift": {"valence": -6.792, "conduction": -4.628}}, "edges_in_this_cell's_zone": ["0.28 Å⁻¹ from Γ", "Γ"], "gap_eV": 2.164, "least_direct_gap_eV": 2.33, "vacuum_rise_from_far_to_facing_side_eV": -0.0, "before_relaxing": {"symbols": ["I", "I", "I", "Bi", "I", "I", "Bi", "I"], "cell": [[7.455266, 0.0, 0.0], [-3.727633, 6.45645, 0.0], [0.0, 0.0, 17.396724]], "positions": [[1.242544, 2.15215, 7.0], [2.485089, 0.0, 10.396724], [4.970178, -0.0, 7.0], [0.0, 4.3043, 8.698362], [2.485089, 4.3043, 10.396724], [-2.485089, 4.3043, 7.0], [3.727633, 2.15215, 8.698362], [-1.242544, 2.15215, 10.396724]]}, "relaxed": {"symbols": ["I", "I", "I", "Bi", "I", "I", "Bi", "I"], "cell": [[7.569155, 0.0, 0.0], [-3.784578, 6.555081, 0.0], [0.0, 0.0, 17.616638]], "positions": [[1.27976, 2.216609, 7.0], [2.559519, 0.0, 10.616638], [5.009636, 0.0, 7.0], [0.0, 4.370054, 8.808319], [2.504818, 4.338472, 10.616638], [-2.504818, 4.338472, 7.0], [3.784578, 2.185027, 8.808319], [-1.27976, 2.216609, 10.616638]]}}, "second": {"name": "ZrNBr", "formula": "ZrNBr", "structure_type": "like β-ZrNCl", "edges_against_the_facing_vacuum_eV": {"r2SCAN": {"valence": -6.582, "conduction": -4.626}, "HSE06": {"valence": -6.989, "conduction": -4.391}, "HSE06_with_spin_orbit_shift": {"valence": -6.968, "conduction": -4.389}}, "edges_in_this_cell's_zone": ["0.15 Å⁻¹ from Γ", "K"], "gap_eV": 2.579, "least_direct_gap_eV": 3.064, "vacuum_rise_from_far_to_facing_side_eV": -0.0, "before_relaxing": {"symbols": ["Br", "Zr", "N", "N", "Zr", "Br"], "cell": [[3.62, 0.0, 0.0], [-1.81, 3.135012, 0.0], [0.0, 0.0, 20.678366]], "positions": [[1.81, 1.045004, 7.0], [0.0, 0.0, 9.039183], [-0.0, 2.090008, 9.489183], [0.0, 0.0, 11.189183], [-0.0, 2.090008, 11.639183], [1.81, 1.045004, 13.678366]]}, "relaxed": {"symbols": ["Br", "Zr", "N", "N", "Zr", "Br"], "cell": [[3.643729, 0.0, 0.0], [-1.821864, 3.155562, 0.0], [0.0, 0.0, 20.557215]], "positions": [[1.821864, 1.051854, 7.0], [0.0, -0.0, 8.977796], [0.0, 2.103708, 9.415787], [0.0, -0.0, 11.141428], [0.0, 2.103708, 11.579419], [1.821864, 1.051854, 13.557215]]}}, "alignment": "type I, with both carriers lowest in BiI₃", "barriers_from_first_into_second_eV": {"electron": 0.22, "hole": 0.196}, "stack": {"principal_strains": [[0.001, 0.001], [-0.001, -0.001]], "spacing_A": 3.662, "rigid_binding_meV_per_A2": 10.49, "rise_of_second_sheet_by_the_dipole_eV": -0.02, "before_relaxing": {"symbols": ["I", "I", "I", "Bi", "I", "I", "Bi", "I", "I", "I", "I", "Bi", "I", "I", "Bi", "I", "I", "I", "I", "Bi", "I", "I", "Bi", "I", "Br", "Zr", "N", "N", "Zr", "Br", "Br", "Zr", "N", "N", "Zr", "Br", "Br", "Zr", "N", "N", "Zr", "Br", "Br", "Zr", "N", "N", "Zr", "Br", "Br", "Zr", "N", "N", "Zr", "Br", "Br", "Zr", "N", "N", "Zr", "Br", "Br", "Zr", "N", "N", "Zr", "Br", "Br", "Zr", "N", "N", "Zr", "Br", "Br", "Zr", "N", "N", "Zr", "Br", "Br", "Zr", "N", "N", "Zr", "Br", "Br", "Zr", "N", "N", "Zr", "Br", "Br", "Zr", "N", "N", "Zr", "Br", "Br", "Zr", "N", "N", "Zr", "Br"], "cell": [[13.123915, 0.0, 0.0], [-6.561957, 11.365642, 0.0], [0.0, 0.0, 27.683853]], "positions": [[2.218935, 6.295992, 7.0], [0.0, 5.014891, 10.616638], [0.0, 2.562204, 7.0], [4.374639, 7.577094, 8.808319], [4.343023, 5.069649, 10.616638], [4.343024, 10.08454, 7.0], [2.187319, 3.788547, 8.808319], [2.218935, 8.858197, 10.616638], [-4.343023, 10.08454, 7.0], [6.561958, 8.803438, 10.616638], [6.561958, 6.350751, 7.0], [4.374638, -0.0, 8.808319], [-2.218934, 8.858196, 10.616638], [4.343023, 2.507445, 7.0], [-4.374638, 7.577094, 8.808319], [2.218934, 1.281102, 10.616638], [8.780892, 2.507445, 7.0], [6.561957, 1.226344, 10.616638], [1e-06, 10.139299, 7.0], [-2.187319, 3.788547, 8.808319], [10.904981, 1.281102, 10.616638], [-2.218934, 6.295993, 7.0], [8.749276, -1e-06, 8.808319], [8.780892, 5.06965, 10.616638], [8.891022, 3.375693, 20.683853], [10.910085, 2.792841, 18.706057], [9.395787, 1.335707, 18.268066], [10.910085, 2.792841, 16.542425], [9.395787, 1.335707, 16.104434], [8.891022, 3.375693, 14.126638], [6.367192, 5.998534, 20.683853], [8.386255, 5.415681, 18.706057], [6.871958, 3.958547, 18.268066], [8.386255, 5.415681, 16.542425], [6.871958, 3.958547, 16.104434], [6.367192, 5.998534, 14.126638], [5.35766, 2.501413, 20.683853], [7.376723, 1.91856, 18.706057], [5.862426, 0.461426, 18.268066], [7.376723, 1.91856, 16.542425], [5.862426, 0.461426, 16.104434], [5.35766, 2.501413, 14.126638], [3.843363, 8.621375, 20.683853], [5.862426, 8.038522, 18.706057], [4.348128, 6.581388, 18.268066], [5.862426, 8.038522, 16.542425], [4.348128, 6.581388, 16.104434], [3.843363, 8.621375, 14.126638], [2.83383, 5.124254, 20.683853], [4.852894, 4.541401, 18.706057], [3.338596, 3.084267, 18.268066], [4.852894, 4.541401, 16.542425], [3.338596, 3.084267, 16.104434], [2.83383, 5.124254, 14.126638], [1.824298, 1.627133, 20.683853], [3.843362, 1.04428, 18.706057], [-4.232893, 10.952789, 18.268066], [3.843362, 1.04428, 16.542425], [-4.232893, 10.952789, 16.104434], [1.824298, 1.627133, 14.126638], [1.319533, 11.244215, 20.683853], [3.338596, 10.661362, 18.706057], [1.824299, 9.204228, 18.268066], [3.338596, 10.661362, 16.542425], [1.824299, 9.204228, 16.104434], [1.319533, 11.244215, 14.126638], [0.310001, 7.747094, 20.683853], [2.329064, 7.164241, 18.706057], [0.814766, 5.707108, 18.268066], [2.329064, 7.164241, 16.542425], [0.814766, 5.707108, 16.104434], [0.310001, 7.747094, 14.126638], [-0.699531, 4.249974, 20.683853], [1.319532, 3.667121, 18.706057], [-0.194766, 2.209987, 18.268066], [1.319532, 3.667121, 16.542425], [-0.194766, 2.209987, 16.104434], [-0.699531, 4.249974, 14.126638], [11.414851, 0.752853, 20.683853], [0.31, 0.17, 18.706057], [5.35766, 10.078508, 18.268066], [0.31, 0.17, 16.542425], [5.35766, 10.078508, 16.104434], [11.414851, 0.752853, 14.126638], [-2.213829, 10.369935, 20.683853], [-0.194765, 9.787082, 18.706057], [-1.709063, 8.329948, 18.268066], [-0.194765, 9.787082, 16.542425], [-1.709063, 8.329948, 16.104434], [-2.213829, 10.369935, 14.126638], [-3.223361, 6.872814, 20.683853], [-1.204298, 6.289961, 18.706057], [10.40532, 4.832827, 18.268066], [-1.204298, 6.289961, 16.542425], [10.40532, 4.832827, 16.104434], [-3.223361, 6.872814, 14.126638], [7.376724, 9.495655, 20.683853], [-3.728127, 8.912802, 18.706057], [7.88149, 7.455668, 18.268066], [-3.728127, 8.912802, 16.542425], [7.88149, 7.455668, 16.104434], [7.376724, 9.495655, 14.126638]]}, "relaxed": {"symbols": ["I", "I", "I", "Bi", "I", "I", "Bi", "I", "I", "I", "I", "Bi", "I", "I", "Bi", "I", "I", "I", "I", "Bi", "I", "I", "Bi", "I", "Br", "Zr", "N", "N", "Zr", "Br", "Br", "Zr", "N", "N", "Zr", "Br", "Br", "Zr", "N", "N", "Zr", "Br", "Br", "Zr", "N", "N", "Zr", "Br", "Br", "Zr", "N", "N", "Zr", "Br", "Br", "Zr", "N", "N", "Zr", "Br", "Br", "Zr", "N", "N", "Zr", "Br", "Br", "Zr", "N", "N", "Zr", "Br", "Br", "Zr", "N", "N", "Zr", "Br", "Br", "Zr", "N", "N", "Zr", "Br", "Br", "Zr", "N", "N", "Zr", "Br", "Br", "Zr", "N", "N", "Zr", "Br", "Br", "Zr", "N", "N", "Zr", "Br"], "cell": [[13.123915, 0.0, 0.0], [-6.561957, 11.365642, 0.0], [0.0, 0.0, 27.842283]], "positions": [[2.219918, 6.294154, 7.000111], [0.005232, 5.017676, 10.612862], [-0.000342, 2.564345, 7.000934], [4.375652, 7.577194, 8.80886], [4.345859, 5.070049, 10.619425], [4.341425, 10.083198, 7.000629], [2.188097, 3.790835, 8.80685], [2.216704, 8.860492, 10.62096], [-4.341146, 10.083769, 7.000537], [6.556845, 8.798527, 10.616739], [6.561568, 6.352507, 7.000895], [4.374545, 0.000228, 8.807562], [-2.220813, 8.854846, 10.620319], [4.341872, 2.506174, 7.000813], [8.750569, 7.575532, 8.808585], [2.224291, 1.278047, 10.607735], [8.782661, 2.507185, 7.001111], [6.561945, 1.224632, 10.621967], [0.000776, 10.140821, 7.0], [10.935584, 3.788193, 8.807434], [10.900455, 1.286167, 10.611719], [-2.221107, 6.295969, 7.00036], [2.185166, 11.364955, 8.808138], [8.781281, 5.071971, 10.622736], [8.891118, 3.375849, 20.842104], [10.910772, 2.792928, 18.864028], [9.395571, 1.336149, 18.424428], [10.908496, 2.79236, 16.697176], [9.395274, 1.33501, 16.258591], [8.891051, 3.372013, 14.274161], [6.366898, 5.998291, 20.842012], [8.3868, 5.414555, 18.863958], [6.871643, 3.958522, 18.424692], [8.386344, 5.41532, 16.696278], [6.872358, 3.958849, 16.256608], [6.367888, 5.999159, 14.270949], [5.357734, 2.501425, 20.84221], [7.375825, 1.9194, 18.864098], [5.862098, 0.461436, 18.424375], [7.376246, 1.918609, 16.696354], [5.861468, 0.461033, 16.257224], [5.355447, 2.503597, 14.273732], [3.843306, 8.621224, 20.840797], [5.862662, 8.038012, 18.863628], [4.347452, 6.581577, 18.42488], [5.863203, 8.037614, 16.697422], [4.347736, 6.581751, 16.258057], [3.847025, 8.62067, 14.277054], [2.833798, 5.124392, 20.842068], [4.853111, 4.54152, 18.86278], [3.338964, 3.084764, 18.424395], [4.853535, 4.541804, 16.696298], [3.338046, 3.084807, 16.259241], [2.828868, 5.124181, 14.280046], [1.824095, 1.627084, 20.842153], [3.843441, 1.045528, 18.863965], [-4.231994, 10.9534, 18.424932], [3.843994, 1.045096, 16.697206], [-4.2329, 10.953466, 16.259826], [1.819767, 1.630194, 14.293566], [1.319463, 11.244585, 20.842081], [3.339779, 10.662931, 18.86385], [1.824512, 9.204519, 18.424817], [3.338071, 10.66039, 16.697947], [1.825032, 9.204863, 16.257593], [1.321697, 11.242836, 14.274396], [0.309278, 7.746675, 20.84188], [2.327329, 7.164745, 18.863], [0.814346, 5.706966, 18.42436], [2.328649, 7.164835, 16.696246], [0.815295, 5.705343, 16.257802], [0.308431, 7.746201, 14.269731], [-0.699537, 4.249981, 20.842021], [1.320013, 3.667797, 18.863663], [-0.194487, 2.210007, 18.424874], [1.319655, 3.667837, 16.698698], [-0.194407, 2.210076, 16.261243], [-0.703727, 4.246247, 14.286984], [11.415365, 0.753359, 20.842283], [0.310707, 0.169845, 18.863303], [5.357825, 10.078621, 18.425059], [0.310117, 0.169156, 16.698599], [5.357689, 10.07747, 16.259306], [11.418168, 0.74875, 14.288996], [-2.214133, 10.370186, 20.841768], [-0.195159, 9.787114, 18.862709], [-1.709015, 8.329903, 18.424532], [-0.194613, 9.786546, 16.696161], [-1.709179, 8.329407, 16.256418], [-2.213359, 10.375178, 14.277979], [-3.22299, 6.872806, 20.841946], [-1.20477, 6.290527, 18.862624], [-2.718428, 4.832554, 18.425061], [-1.204372, 6.29017, 16.696261], [-2.71809, 4.831111, 16.256748], [-3.222652, 6.873722, 14.274103], [7.376582, 9.495503, 20.842096], [-3.727362, 8.912431, 18.863816], [7.882116, 7.455036, 18.424754], [-3.727853, 8.912239, 16.697013], [7.882355, 7.455277, 16.257351], [7.381476, 9.499289, 14.283736]]}}, "notes_on_the_results": {"warnings": ["One barrier is too near zero for this method to settle the type of alignment."]}, "run_times": ["r²SCAN+rVV10 relaxation of a free sheet in VASP, on 5×5 k-points (8 atoms): 1,596 s on 16 vCPUs (Intel Xeon).", "r²SCAN and HSE06 bands of a free sheet in VASP, on 6×6 k-points (8 atoms): 216 s on 60 vCPUs (AMD EPYC).", "r²SCAN bands of a free sheet with spin–orbit coupling in VASP, on 6×6 k-points (8 atoms): 369 s on 60 vCPUs (Intel Xeon).", "r²SCAN+rVV10 relaxation of a free sheet in VASP, on 9×9 k-points (6 atoms): 498 s on 16 vCPUs (Intel Xeon).", "r²SCAN and HSE06 bands of a free sheet in VASP, on 18×18 k-points (6 atoms): 741 s on 16 vCPUs (Intel Xeon).", "r²SCAN bands of a free sheet with spin–orbit coupling in VASP, on 36×36 k-points (6 atoms): 809 s on 16 vCPUs (AMD EPYC).", "r²SCAN+rVV10 search for the stack's spacing in VASP, on 2×2 k-points (102 atoms): 3,939 s on 60 vCPUs (AMD EPYC).", "r²SCAN+rVV10 relaxation of the stack in VASP, on 2×2 k-points (102 atoms): 2,738 s on 60 vCPUs (AMD EPYC).", "r²SCAN+rVV10 energy and dipole of the stack in VASP, on 2×2 k-points (102 atoms): 1,650 s on 60 vCPUs (AMD EPYC).", "r²SCAN+rVV10 energy and dipole of the stack's lower sheet in VASP, on 2×2 k-points (24 atoms): 577 s on 60 vCPUs (AMD EPYC).", "r²SCAN+rVV10 energy and dipole of the stack's upper sheet in VASP, on 2×2 k-points (78 atoms): 8,085 s on 60 vCPUs (AMD EPYC)."]}